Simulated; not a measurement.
{"formula": "C10H24Cl4CuN4S2", "space_group": "P-1", "property": "magnetic ground state among collinear orders", "method": {"name": "r²SCAN+rVV10", "program": "dft", "known_error": "On insulators without a U in our tests, it told rightly whether a magnet has a net moment or is an antiferromagnet in 124 of 135, missed measured ordered moments by 0.4 μB on average, and gave an order to 9 of 22 that really have none. Its competing phases and elements may have used any of our builds. Put on one zero, their energies agreed within 0.13 meV per atom in nine of ten, but about one magnetic run in fifty ended in another state."}, "notes": ["The moments are spins alone, and a site's is that within a sphere whose radius is about 0.4 of its atom's shortest bond.", "A label such as Cl1 counts that element's sites, in the structure's order.", "r²SCAN binds monovalent Cu in halides too weakly against divalent Cu and the metal, by 0.3 to 0.5 eV for each Cu atom in our tests against measurement. So it makes the real CuCl, CuBr and CuI unstable, and halides with less Cu too stable.", "Without a U, the gap in r²SCAN+rVV10 of a compound with moments on an open d shell can be several times too narrow."], "caution": "Some of these results are doubtful; see the notes after them.", "values": {"magnetic_order": "antiferromagnetic", "kind_of_order_is_decided_in_this_method": true, "net_moment_μB_per_formula_unit": 0.0, "site_moments_μB": {"Cu": [0.57, -0.57], "Cl1": [0.08, -0.08], "Cl2": [0.08, -0.08]}, "list_of_orders": [{"order": "the ground state's order (spins opposed in all of the Cu–Cu pairs at 7.56 Å, none at 7.88 Å and all at 8.73 Å)", "energy_meV_per_magnetic_atom": -2.2}, {"order": "spins opposed in none of the Cu–Cu pairs at 7.56 Å, all at 7.88 Å and none at 8.73 Å", "energy_meV_per_magnetic_atom": -2.2}, {"order": "spins opposed in none of the Cu–Cu pairs at 7.56 Å, all at 7.88 Å and all at 8.73 Å", "energy_meV_per_magnetic_atom": -2.2}, {"order": "spins opposed in all of the Cu–Cu pairs at 7.56 Å, none at 7.88 Å and none at 8.73 Å", "energy_meV_per_magnetic_atom": -2.2}, {"order": "parallel spins", "energy_meV_per_magnetic_atom": 0}]}, "structure": {"cell": {"a": 7.556, "b": 7.88, "c": 8.728, "alpha": 102.25, "beta": 93.23, "gamma": 114.34}, "sites": [["N", "2i", 0.027, 0.4852, 0.8035], ["N", "2i", 0.3568, 0.6859, 0.8341], ["H", "2i", 0.0559, 0.3964, 0.8602], ["H", "2i", 0.113, 0.5313, 0.2127], ["H", "2i", 0.164, 0.1461, 0.6497], ["H", "2i", 0.2185, 0.0234, 0.4786], ["H", "2i", 0.2911, 0.4387, 0.538], ["H", "2i", 0.3907, 0.0749, 0.8219], ["H", "2i", 0.357, 0.3155, 0.3769], ["H", "2i", 0.3896, 0.6011, 0.8922], ["H", "2i", 0.4218, 0.7399, 0.4347], ["H", "2i", 0.4325, 0.9419, 0.6465], ["H", "2i", 0.4726, 0.8097, 0.8294], ["H", "2i", 0.4873, 0.6156, 0.273], ["Cu", "1a", 0, 0, 0], ["C", "2i", 0.1717, 0.6449, 0.788], ["C", "2i", 0.2785, 0.1096, 0.6016], ["C", "2i", 0.3292, 0.992, 0.6988], ["C", "2i", 0.412, 0.4067, 0.4989], ["C", "2i", 0.4582, 0.2945, 0.6045], ["S", "2i", 0.1006, 0.7867, 0.6959], ["Cl", "2i", 0.218, 0.944, 0.1441], ["Cl", "2i", 0.2433, 0.3044, 0.0069]], "relaxed_in": "r²SCAN+rVV10", "starting_structure": "a measured one from the Crystallography Open Database"}, "ground_state": {"method": "r²SCAN+rVV10", "program": "dft", "energy_above_hull_meV_per_atom": 144}, "notes_on_the_results": {"notes": ["By their coarse meshes of k-points, the list's energies can be several meV off.", "Its volume ends 5% smaller than in the measured structure from which it began. The calculation leaves out thermal and zero-point expansion.", "Spins are opposed in all of the Cu–Cu pairs at 7.56 Å and in none at 7.88 Å. The spins form alternating (1 0 −1) layers, 5.8 Å apart. With its spins parallel, the net moment is 1.00 μB per formula unit, which counts the spin outside the spheres too.", "This is the lowest state found from nine collinear starts. The list's distances and energies, per Cu, are from rougher runs with fewer k-points, on the structure relaxed from parallel spins. With the full k-points, and relaxed only where that promised a gain, this state lies 2.2 meV per Cu below parallel spins. Relaxing this order promised next to no gain, so its structure is the one to which the parallel start relaxed. The list leaves out further states, from 0.0 up."]}}